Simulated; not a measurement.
{"formula": "Ba3PtGa2", "space_group": "C2/c", "property": "Bader charges", "method": {"name": "r²SCAN, with Bader's analysis of the density", "program": "our DFT code", "known_error": "In our tests on over 100 crystals, our DFT code's and VASP's mean charges of an element differed by 0.01 e in the median, and by about 0.3 e at most, in perchlorates, where our DFT code's match a calculation with all the electrons."}, "notes": ["A Bader charge is not an oxidation state: in a salt it's usually smaller, and in an alloy it also counts how the atoms share the space.", "Our own script averages the atoms' charges, and gives any maximum of the density on a bond between two like atoms of a non-metal or metalloid to those atoms.", "Electrons between the atoms, as in an electride, count as an atom's unless the density has a maximum there.", "The values leave out spin–orbit coupling."], "values": {"mean_charges_e": {"Ba": 1.1, "Pt": -1.64, "Ga": -0.83}, "mean_basin_volumes_Å3": {"Ba": 32.4, "Pt": 37.0, "Ga": 32.8}}, "structure": {"cell": {"a": 10.643, "b": 11.067, "c": 6.997, "beta": 104.19}, "sites": [["Ba", "4e", 0, 0.0877, 0.25], ["Ba", "8f", 0.1602, 0.392, 0.0609], ["Pt", "4e", 0, 0.7948, 0.25], ["Ga", "8f", 0.167, 0.289, 0.5832]], "relaxed_in": "r²SCAN", "starting_structure": "a calculated one from the Alexandria database"}, "ground_state": {"method": "r²SCAN", "program": "our DFT code", "energy_above_hull_meV_per_atom": 29, "magnetic_order": "none"}, "run_times": {"this_property": ["Our DFT code, r²SCAN single point with Bader charges (12 atoms, 240 k-points): 19 s on 16 vCPUs (AMD EPYC)."]}}